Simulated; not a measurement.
{"formula": "CrNb3S6", "space_group": "P6_322", "property": "band gap", "method": {"name": "HSE06, without phonons or spin–orbit coupling", "program": "dft", "known_error": "In our tests HSE06 left no gap in two magnets that are measured to have one of about 1 eV or more."}, "notes": ["The calculation keeps the crystal's symmetry, so it could miss a gap that needs orbitals or charges to order, or atoms to pair.", "The remaining notes are on the crystal's structure and ground state.", "Without a U, r²SCAN can turn an insulating sulfide or selenide with moments into a metal, as r²SCAN did GaV₄S₈ in our tests, though most such metals had no gap in HSE06 either.", "r²SCAN can give a metal moments that are too large, or that the real one lacks, and can choose the wrong order."], "values": {"band_gap_eV": 0.0}, "structure": {"cell": {"a": 5.785, "c": 12.208}, "sites": [["Cr", "2c", "1/3", "2/3", 0.25], ["Nb", "2a", 0, 0, 0], ["Nb", "4f", "1/3", "2/3", 0.5035], ["S", "12i", 0.0035, 0.3349, 0.1288]], "relaxed_in": "r²SCAN", "starting_structure": "a calculated one from the Materials Project"}, "ground_state": {"method": "r²SCAN", "program": "dft", "energy_above_hull_meV_per_atom": 0, "band_gap_eV": 0.0, "magnetic_order": "ferromagnetic"}, "notes_on_the_results": {"notes": ["The valence and conduction bands overlap, by at least 0.24 eV.", "It isn't counted as a half-metal in HSE06: the minority spin has a gap of 0.77 eV, but the Fermi level lies at or beyond its lower edge."]}, "run_times": {"this_property": ["HSE06 single point with band energies (20 atoms, 75 k-points, bands at 4 k-points, spin-polarised): 3.9 min on 16 vCPUs (AMD EPYC).", "HSE06 single point with band energies (20 atoms, 75 k-points, bands at 4 k-points, spin-polarised): 5.9 min on 32 vCPUs (Intel Xeon).", "PBEsol+U single point, 6 runs (20 atoms, 18 k-points, spin-polarised): 19 to 60 s each on 4 vCPUs (AMD EPYC), summing to 3.5 min.", "PBEsol+U search for the lowest filling of the orbitals (20 atoms, 18 k-points, spin-polarised, light settings): 2.9 min on 4 vCPUs (AMD EPYC).", "Together these used 4.6 vCPU-hours."]}}